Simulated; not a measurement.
{"formula": "BaHfN2", "space_group": "I-42d", "property": "effective masses", "method": {"name": "r²SCAN without spin–orbit coupling or phonons, as the bare bands' conductivity masses, averaged over each edge's carriers at 300 K", "program": "The DFT code and BoltzTraP2 26.3.1", "known_error": "In our tests against HSE06 with spin–orbit coupling, r²SCAN's mean masses were 8% off for the electrons of 12 semiconductors and 13% off for the holes of nine, which were mostly too light."}, "notes": ["A carrier's mass is the harmonic mean over directions.", "The distance to the next band is the least at one k-point, among the states within 0.1 eV of the edge.", "Coordinates of k are in the reciprocal axes of the conventional cell.", "The remaining notes are on the crystal's structure and ground state.", "The gap in r²SCAN is typically 20 to 30% too narrow, by our tests."], "caution": "Some of these results are doubtful; see the notes after them.", "structure": {"cell": {"a": 5.957, "c": 8.632}, "sites": [["Ba", "4a", 0, 0, 0], ["Hf", "4b", 0, 0, 0.5], ["N", "8d", 0.3466, 0.25, 0.125]], "relaxed_in": "r²SCAN", "starting_structure": "a calculated one from the Alexandria database"}, "values": {"electron_mass_mₑ": 1.3, "electron_masses_by_direction_mₑ": {"in the ab plane": 0.96, "along c": 5.9}, "electron_density_of_states_mass_mₑ": 4.4, "effective_density_of_conduction_states_at_300_K_per_cm3": 2.3e+20, "conduction_bottom_at": "near k = (0.26, 0, 0.98)", "distance_to_the_next_conduction_band_eV": 0.02, "hole_mass_mₑ": 0.88, "hole_masses_by_direction_mₑ": {"in the ab plane": 0.72, "along c": 1.6}, "hole_density_of_states_mass_mₑ": 1.4, "effective_density_of_valence_states_at_300_K_per_cm3": 4.4e+19, "valence_top_at": "Γ", "distance_to_the_next_valence_band_eV": 0.0}, "ground_state": {"method": "r²SCAN", "program": "dft", "energy_above_hull_meV_per_atom": 68, "magnetic_order": "none"}, "notes_on_the_results": {"notes": ["Two bands meet at the valence top, to within 5 meV.", "HSE06 puts the conduction bottom at Γ, so the electrons' masses may differ from these.", "The remaining notes are on the crystal's structure and ground state.", "The crystal lies 68 meV per atom above another structure of this formula, one from the Materials Project in space group P4/nmm."]}, "run_times": {"this_property": ["r²SCAN single point with band energies, 3 runs (8 atoms, 75 k-points): from 7 s (bands at 1 k-point) to 25 s (bands at 119 k-points) on 4 vCPUs (AMD EPYC), summing to 46 s.", "r²SCAN single point with band energies, 4 runs (8 atoms, 75 k-points): from 13 s (bands at 248 k-points) to 17 s (bands at 320 k-points) on 16 vCPUs (AMD EPYC), summing to 57 s.", "BoltzTraP2, band interpolation and Boltzmann transport (8 atoms, 6 bands, 590 irreducible k-points): 16 s on 4 vCPUs (AMD EPYC).", "Together these used 19 vCPU-minutes."]}}